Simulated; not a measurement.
{"formula": "Ti4ZnGa5", "space_group": "P4/m", "property": "relaxed structure and formation energy", "method": {"name": "r²SCAN", "program": "dft", "known_error": "On alloys and other crystals with few anions or none in our tests, it missed measured formation enthalpies by 0.05 eV per atom and volumes by 1.5% on average. Its competing phases and elements may have used any of our builds. Put on one zero, their energies agreed within 0.13 meV per atom in nine of ten, but about one magnetic run in fifty ended in another state."}, "notes": ["A learned potential took the relaxation's first steps, and DFT finished it. No distortion of lower symmetry was looked for, except any that an order of spins or orbitals brings, so the crystal may be unstable against one.", "The hull is built from a list of measured and predicted phases of these elements, in the same method. Most of those were relaxed by a learned potential and then loosely by DFT, which in a few left the potential's cell as it was.", "In our tests the cohesive energies of 22 transition metals missed by 0.4 eV per atom on average, and a compound carries its elements' errors in proportion.", "The states at the Fermi level are averaged over about 0.1 eV.", "A label such as Ga1 counts that element's sites, in the structure's order.", "The formation energy is relative to ω-Ti (lower in r²SCAN than its usual form), hcp Zn and α-Ga.", "Our list of phases has no other structure of this formula, so none was compared."], "structure": {"cell": {"a": 6.238, "c": 3.966}, "sites": [["Ti", "4j", 0.1258, 0.304, 0], ["Zn", "1b", 0, 0, 0.5], ["Ga", "1c", 0.5, 0.5, 0], ["Ga", "4k", 0.1818, 0.6079, 0.5]], "relaxed_in": "r²SCAN", "before_relaxation": {"source": "a calculated one, made by putting other elements into a structure from the Materials Project or the Crystallography Open Database and relaxing it with the learned potential PET-OMat", "space_group": "P4/m", "cell": {"a": 6.29, "c": 3.998}, "sites": [["Ti", "4j", 0.1258, 0.3044, 0], ["Zn", "1b", 0, 0, 0.5], ["Ga", "1c", 0.5, 0.5, 0], ["Ga", "4k", 0.183, 0.6078, 0.5]]}}, "values": {"formation_energy_eV_per_atom": -0.467, "energy_above_hull_meV_per_atom": 24, "cohesive_energy_eV_per_atom": 3.91, "band_gap_eV": 0.0, "states_at_fermi_level_per_eV_per_atom": 0.53, "unenhanced_sommerfeld_coefficient_mJ_per_K2_per_mol_of_atoms": 1.24, "density_g_per_cm3": 6.51, "volume_Å3_per_atom": 15.43, "magnetic_order": "none", "dimensions_of_bonding": 3, "is_polar": false, "nearest_neighbours_Å": {"Ti–Ga": 2.63, "Ga–Ga": 2.64, "Zn–Ga": 2.7}, "neighbours": {"Ti": "7 Ga at 2.63 to 2.81 Å, 2 Zn at 2.85 Å and 3 Ti (2 at 2.90 and 1 at 2.91 Å) [cuboctahedron]", "Zn": "4 Ga at 2.70 Å and 8 Ti at 2.85 Å [cuboctahedron]", "Ga1": "4 Ti at 2.63 Å and 8 Ga at 2.89 Å [cuboctahedron]", "Ga2": "5 Ga (1 at 2.64, 2 at 2.89 and 2 at 2.96 Å), 1 Zn at 2.70 Å and 6 Ti (2 at 2.70, 2 at 2.77 and 2 at 2.81 Å) [cuboctahedron]"}, "shortest_distances_of_other_pairs_Å": {"Zn–Zn": 3.97}, "lowest_mixture_of_other_formulas": [{"formula": "Ti2ZnGa3", "space_group": "Cmmm", "share_of_atoms": 0.6, "formation_energy_eV_per_atom": -0.466, "structure_is_from": "Alexandria"}, {"formula": "TiGa", "space_group": "P4/mmm", "share_of_atoms": 0.4, "formation_energy_eV_per_atom": -0.527, "structure_is_from": "the Materials Project"}], "energy_above_that_mixture_meV_per_atom": 24}, "notes_on_the_results": {"notes": ["No lower state came from starting with parallel or opposed spins."]}, "run_times": {"relaxation_and_ground_state": ["The learned potential PET-MAD, first guess at the structure, which DFT may not use (10 atoms): 14 s on 4 vCPUs (AMD EPYC).", "r²SCAN single point, 11 runs: from 5 s (10 atoms, 54 k-points, spin-polarised) to 22 s (10 atoms, 192 k-points, spin-polarised, light settings) on 4 vCPUs, summing to 2.9 min.", "r²SCAN relaxation (10 atoms, 250 k-points, 4 steps): 12 s on 4 vCPUs (AMD EPYC 9R45).", "r²SCAN single point with band energies (10 atoms, 300 k-points, bands at 218 k-points): 14 s on 4 vCPUs (Intel Xeon 6975P-C).", "Together these used 14 vCPU-minutes."]}}